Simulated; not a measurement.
{"formula": "Ba2Pt3AuSb4", "space_group": "P-4m2", "property": "optical response and colour of a metal", "method": {"name": "r²SCAN+rVV10", "program": "dft", "known_error": "In our tests on 21 metals, its reflectance near 633 nm missed the measured one by 4 percentage points in the median, but by 19 to 28 in copper, TiN and AuAl₂, and in an earlier test by 38 in VN."}, "notes": ["The spectrum is that of independent particles, without local fields or spin–orbit coupling. The free electrons' damping isn't calculated, but taken as 0.1 eV. The transitions between bands are smeared by 0.1 eV, and their lifetimes, which would smooth peaks and dips, are left out.", "A reflectance is a flat surface's at normal incidence, and the colour is that of its mirror reflection in daylight. They and ε are means over polarisations. The film is free-standing and has that mean ε, and the sunlight is AM1.5G. The sphere is far smaller than the wavelength, and a value for a range is a mean over photon energy.", "The lowest plasmon is taken as the first energy at which ε₁ rises through zero with an ε₂ under 2, or under 5 if that zero is sharp. The strongest peak of energy loss can lie far higher. Over 8 eV ε₁ often grazes zero, so the plasmon can be many eV wide, and another zero could have counted. Its energy hasn't been tested against measurement."], "values": {"unscreened_plasma_energy_of_free_electrons_eV": 4.08, "least_unscreened_plasma_energy_over_polarisations_eV": 2.58, "polarisation_of_plasmon_and_onset": "across c", "lowest_plasmon_eV": 12.37, "interband_onset_eV": null, "reflectance_percent": {"450 nm": 43, "550 nm": 44, "633 nm": 48, "650 nm": 50}, "permittivity_at_633_nm": {"ε1": -1.6, "ε2": 12}, "interband_ε2": {"0.5 eV": 44, "0.75 eV": 30, "1 eV": 25, "1.25 eV": 22, "1.5 eV": 16, "2 eV": 12, "3 eV": 9.3, "5 eV": 7.5}, "plasmonic_quality_−ε1/ε2_at_633_nm": 0.13, "colour_CIELAB": {"L*": 73, "a*": 2, "b*": 2, "C*": 3}, "sunlight_absorbed_by_an_opaque_piece_percent": 44, "daylight_through_a_10_nm_film_percent": 36, "width_of_hyperbolic_range_eV": 0.0, "absorption_of_a_small_sphere_in_water_um2_per_um3": {"400 to 700 nm": 22, "700 to 1350 nm": 7.8}, "mean_interband_ε2_from_800_to_2500_nm": 26}, "structure": {"cell": {"a": 4.795, "c": 10.625}, "sites": [["Ba", "2g", 0, 0.5, 0.2449], ["Pt", "1a", 0, 0, 0], ["Pt", "2g", 0, 0.5, 0.6166], ["Au", "1b", 0.5, 0.5, 0], ["Sb", "1c", 0.5, 0.5, 0.5], ["Sb", "1d", 0, 0, 0.5], ["Sb", "2g", 0, 0.5, 0.869]], "relaxed_in": "r²SCAN+rVV10", "starting_structure": "a calculated one from the Alexandria database"}, "ground_state": {"method": "r²SCAN+rVV10", "program": "dft", "energy_above_hull_meV_per_atom": 18, "magnetic_order": "none"}, "notes_on_the_results": {"notes": ["The free electrons' plasma energy is 4.08 eV (4.6 across c and 2.6 along c). The plasmon is given for light polarised across c, where the crystal conducts best. That polarisation's ε₁ first rises through zero at 3.32 eV, but with an ε₂ of 7.0 that is too damped to count as a plasmon. The lowest zero that is sharp, or has little loss, is the plasmon at 12.37 eV.", "For light polarised across c, the ε₂ of the transitions between bands is already over 1 at 0.3 eV, the lowest energy that is looked at, so no onset is given. A clear window, in which it stays under 1 just above the plasmon, is looked for only where the plasmon lies under 5 eV.", "At 633 nm, depending on the polarisation, it reflects 50% across c and 45% along c, a contrast of 5 points.", "The absorption of a small sphere of it in water has no strong, clear peak between 0.5 and 5 eV, but rises to 49 μm² per μm³ by 5 eV. The sphere's plasmon needs ε₁ near −3.5 and a small ε₂.", "From 2.09 eV to 3.31 eV, ε₁ is negative for one polarisation and positive for another, and that is the widest of several such stretches. But to count as hyperbolic it has to be larger in size than ε₂ in both, and no such range is 0.05 eV wide. Within that stretch it comes nearest at 2.72 eV, where ε is −2.7 + 9.9i across c and 6.1 + 7.5i along c."]}, "run_times": {"this_property": ["r²SCAN+rVV10 single point with independent-particle optics (10 atoms, 256 k-points, 128-point k-mesh for the optics, 171 bands, k·p interpolation between the k-points): 3.6 min on 4 vCPUs (Intel Xeon)."]}}